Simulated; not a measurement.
{"formula": "CsRb2NpCl6", "space_group": "P2_1/c", "property": "electric field gradients and quadrupole couplings", "method": {"name": "r²SCAN+U (U = 1 eV on Np)", "program": "dft", "known_error": "In our tests on 74 crystals, none a known magnet or with a U, 83 quadrupole couplings lay typically 10% from the measured ones, but small ones can be far off, and in four salts with nearly degenerate d orbitals Fe's Mössbauer splittings were mostly 1.6 to 3 times too large."}, "notes": ["The gradients are for atoms at rest. Vzz is the tensor's principal value of largest size. A coupling is the size of eQVzz/h, for the isotope's tabulated quadrupole moment Q (Stone, IAEA, INDC(NDS)-0833, 2021). A site's number counts its element's sites in the structure's order.", "Spin–orbit coupling is left out, which can move the gradients at and beside Np. In our tests it moved some heavy elements' by next to nothing, and Bi's in Bi₂Se₃ by over half.", "The gradients are those of the magnetic state, whose order, uneven filling of the orbitals or slight distortion can give a site a gradient or an asymmetry that the structure's symmetry forbids. Where it makes a site's atoms differ, the largest is given. An NQR line leaves out the hyperfine field of that order, which would split it.", "The remaining notes are on the crystal's structure and ground state.", "The ground state's moments on neptunium are the spins alone, without the orbital moments that spin–orbit coupling brings. The real moments on neptunium, and their order, may be quite different, or they may vanish.", "r²SCAN+U can choose the wrong magnetic order, or give one to a crystal that really has none."], "caution": "Some of these results are doubtful; see the notes after them.", "values": {"sites": {"Cs": {"Vzz_1e21_V_per_m2": -4.74, "asymmetry": 0.57, "isotope": "133Cs", "quadrupole_coupling_size_MHz": 0.393, "highest_NQR_line_MHz": 0.081}, "Rb": {"Vzz_1e21_V_per_m2": 2.95, "asymmetry": 0.62, "isotope": "87Rb", "quadrupole_coupling_size_MHz": 9.54, "highest_NQR_line_MHz": 5.07}, "Np": {"Vzz_1e21_V_per_m2": null}, "Cl1": {"Vzz_1e21_V_per_m2": 2.64, "asymmetry": 0.58, "Vzz_axis": "towards a neighbouring Np", "isotope": "35Cl", "quadrupole_coupling_size_MHz": 5.21, "highest_NQR_line_MHz": 2.75}, "Cl2": {"Vzz_1e21_V_per_m2": 2.25, "asymmetry": 0.65, "Vzz_axis": "towards a neighbouring Np", "isotope": "35Cl", "quadrupole_coupling_size_MHz": 4.45, "highest_NQR_line_MHz": 2.38}, "Cl3": {"Vzz_1e21_V_per_m2": 3.11, "asymmetry": 0.54, "Vzz_axis": "towards a neighbouring Np", "isotope": "35Cl", "quadrupole_coupling_size_MHz": 6.15, "highest_NQR_line_MHz": 3.22}}}, "structure": {"cell": {"a": 7.85, "b": 8.565, "c": 13.992, "beta": 127.72}, "sites": [["Cs", "2a", 0, 0, 0], ["Rb", "4e", 0.2658, 0.0722, 0.7364], ["Np", "2d", 0.5, 0, 0.5], ["Cl", "4e", 0.1302, 0.0858, 0.2776], ["Cl", "4e", 0.2697, 0.6687, 0.053], ["Cl", "4e", 0.4416, 0.2374, 0.0938]], "relaxed_in": "r²SCAN+U (U = 1 eV on Np)", "starting_structure": "a calculated one from the Alexandria database"}, "ground_state": {"method": "r²SCAN+U", "program": "dft", "energy_above_hull_meV_per_atom": 31, "magnetic_order": "ferromagnetic", "kind_of_order_is_decided_in_this_method": false}, "notes_on_the_results": {"notes": ["In 10²¹ V/m², Vzz comes out as +9.38 (asymmetry 0.99) at Np. That isn't given as a value, since the f shell may be partly filled, and this calculation can't be relied on for which of its orbitals are filled.", "By Löwdin's projections, Cl1's p orbital along the axis of Vzz holds 1.80 electrons, and the two across it 1.88 each on average; Cl2's p orbital along the axis of Vzz holds 1.79 electrons, and the two across it 1.88 each on average; Cl3's p orbital along the axis of Vzz holds 1.80 electrons, and the two across it 1.89 each on average. These counts move charge from anions to cations, so they compare only between sites with like neighbours, and to about 0.03 electron. In our tests an imbalance of under 0.2 electron followed the gradient poorly.", "Where the asymmetry is near 1, Vzz's sign and axis say little.", "The remaining notes are on the crystal's structure and ground state.", "The magnetic order is undecided, since the lowest states are too close to rank with confidence. The spins lie 7.8 Å or more apart and hardly couple, so they would be paramagnetic at all but the lowest temperatures.", "The electrons with a U may settle in several states, and this is the lowest that a search found in this cell."]}, "run_times": {"this_property": ["r²SCAN+U single point with electric field gradients (20 atoms, 64 k-points, spin-polarised): 1.9 min on 16 vCPUs (Intel Xeon).", "r²SCAN+U single point (20 atoms, 64 k-points, spin-polarised): 85 s on 16 vCPUs (Intel Xeon).", "Together these used 53 vCPU-minutes."]}}